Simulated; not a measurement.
{"material": "amorphous SiO₂/largely crystalline HfO₂ with an oxide layer of 50% Be and 50% Ce", "family": "dipole layers between amorphous silica and largely crystalline hafnia", "design": {"dopant": "Be", "codopant": "Ce", "share": 50}, "added_cations_1e14_per_cm2": {"Be": 3.63, "Ce": 3.63}, "method": "Learned potentials made this structure. NEP89 quenched the two films, and PET-MAD relaxed them, and then, with every mass set to 25 u, melted the middle of the stack at 5000 K, held it at 3200 K for 4.5 ps, cooled it to 1400 K in 9 ps and then to 100 K, and relaxed it. r²SCAN at 500 eV (PAW, Γ point, dipole correction) then relaxed it for up to 12 steps, towards 0.12 eV/Å. Atoms tagged 0 stayed where the potentials put them, and those tagged 2 moved as one body. The undoped stacks' and crystalline oxides' values were calculated beforehand in the DFT code, with the same PAW files. A threshold shift is the vacuum step of a blank, which is the same stack with a layer of HfO₂, less this stack's.", "check_against_measurements": "This method missed its check: for six elements, differences between mean shifts were 0.32 V off, where 0.25 was allowed and predicting no change gives 0.44. That supports a large change's direction, and not its size. The other quantities are unchecked. No measured shift was compared for Be. No measured shift was compared for Ce.", "limits": "There is no silicon channel, gate metal or fixed charge, and the layer was put at the interface by hand. The potentials have no explicit long-range electrostatics. PET-MAD's energies favour large dipoles more than r²SCAN's do, so it probably exaggerates differences between layers. The slab's free faces can set its gap. The melt's height is fixed by an assumed volume for each oxide, which the added thickness mostly repeats.", "note": "This is one small glass. Its step scatters from glass to glass by 0.6 to 1.2 V, depending on the layer, so only the mean of many is a prediction. A state's shares are as the DFT code divides it among the atoms, and another division would give other shares.", "zero_of_the_shifts": "The blank only adds HfO₂ to HfO₂, which should shift nothing, yet its vacuum step lies 0.26 ± 0.05 V from that of the stack with no layer, for an unknown cause. So the zero of these shifts is unsure by about that much, and those from the blank were mostly more negative than the measured ones.", "threshold_shift_of_all_cells_V": {"mean": -0.338, "standard_error": 0.061, "cells": 125, "mean_from_the_stack_with_no_layer": -0.088}, "r2SCAN": {"vacuum_step_hafnia_less_silica_eV": -0.93, "slab_gap_eV": 1.213, "highest_filled_state_shares": {"Si": 0.0, "O": 0.95, "Hf": 0.05, "Be": 0.0, "Ce": 0.0}, "lowest_empty_state_shares": {"Si": 0.0, "O": 0.05, "Hf": 0.0, "Be": 0.0, "Ce": 0.95}, "threshold_shift_V": -0.983, "largest_force_left_eV_per_angstrom": 0.083, "dopants": {"Be": {"effective_coordination_number": 3.31, "oxygen_bond_angstrom": 1.581, "share_of_its_oxygens_on_Si": 0.5, "share_of_its_oxygens_on_Hf": 0.67}, "Ce": {"effective_coordination_number": 4.86, "oxygen_bond_angstrom": 2.221, "share_of_its_oxygens_on_Si": 0.45, "share_of_its_oxygens_on_Hf": 0.73}}, "Si_O_Si_bridges": 38, "oxygens_on_one_Si": 20, "O_O_bonds": 0}, "structure_from_the_learned_potentials": {"cell_angstrom": [10.5, 10.5, 29.0], "elements": "Si Si O O O O Si Si O Si Si Si O O Si O O O O O Si Si Si O Si Si O O Si Si O Si O O O O O Si Si O O O O O O O O O O O Si O Si O O O Si O O O Si O O O O O O O O Si Si O O O O O O O O Hf Hf O Hf Hf O O Hf O O Hf Hf O O O Hf O O O O O O O Hf O O Hf Hf Hf Hf O O Hf Hf O O O Hf Hf O O O O O O Hf O O Hf Hf O O O O Hf O O Hf O O O Hf O Hf O Be O O O Ce O O Be O Ce Ce O O O Be Ce Be O O O", "tags": "01010001011101111101010101100000111011110001101110110101101000011001101012222211222222211221121212121111111222211221222111212212121221111122111111111111111111111111", "positions_angstrom": [[0.085, 1.847, 6.483], [1.088, 8.214, 9.526], [5.733, 1.923, 9.146], [10.357, 7.25, 9.916], [9.48, 2.924, 5.852], [9.494, 8.159, 6.423], [8.336, 3.964, 6.479], [7.139, 9.215, 11.55], [6.788, 7.422, 6.193], [3.178, 2.263, 11.579], [6.894, 1.367, 10.138], [6.55, 7.474, 16.088], [6.843, 3.628, 5.904], [3.291, 7.475, 12.011], [4.797, 7.53, 11.448], [1.641, 1.891, 11.567], [4.149, 4.214, 15.285], [0.729, 7.825, 13.02], [8.656, 5.58, 6.374], [8.068, 9.547, 12.837], [0.212, 9.227, 6.774], [9.492, 4.599, 11.297], [4.4, 2.756, 8.75], [9.492, 1.67, 12.171], [8.275, 7.118, 6.855], [8.752, 7.066, 9.915], [2.277, 2.273, 16.054], [4.267, 8.167, 5.412], [3.259, 9.254, 6.162], [3.869, 7.798, 8.53], [1.657, 8.867, 6.051], [5.261, 3.991, 6.165], [7.852, 2.234, 14.198], [8.498, 5.602, 10.489], [8.52, 0.714, 17.698], [4.216, 2.88, 5.54], [2.502, 9.435, 13.475], [7.907, 9.558, 14.436], [8.154, 2.378, 12.637], [3.658, 3.021, 10.179], [1.594, 2.156, 5.934], [10.28, 0.24, 6.287], [2.362, 7.375, 8.958], [4.78, 7.867, 9.866], [5.649, 8.785, 12.178], [8.092, 7.309, 8.475], [8.342, 1.555, 9.455], [8.361, 4.019, 12.379], [6.909, 1.998, 11.636], [3.715, 9.208, 7.732], [0.969, 2.614, 15.153], [7.928, 8.013, 10.895], [5.203, 6.975, 6.091], [10.109, 2.306, 16.047], [8.313, 3.641, 8.059], [5.557, 5.564, 19.539], [2.004, 8.445, 12.281], [0.012, 2.103, 8.084], [8.614, 6.417, 13.544], [4.516, 6.73, 7.53], [3.172, 1.799, 6.211], [5.078, 5.465, 5.465], [3.427, 1.845, 7.822], [5.017, 1.948, 14.828], [9.968, 3.556, 10.168], [3.462, 0.288, 5.654], [4.916, 3.97, 7.777], [6.785, 10.273, 10.409], [5.976, 3.873, 13.402], [9.313, 2.744, 8.953], [4.625, 3.348, 14.02], [0.502, 9.185, 8.392], [3.408, 10.225, 15.69], [4.231, 4.281, 21.776], [1.755, 2.525, 23.533], [4.564, 6.03, 23.587], [9.814, 2.523, 23.588], [1.755, 6.028, 23.534], [0.767, 5.035, 17.097], [7.255, 4.368, 19.384], [3.121, 9.527, 22.06], [7.004, 9.529, 23.532], [5.709, 7.776, 23.162], [0.457, 4.273, 23.163], [4.231, 0.778, 21.776], [1.704, 7.778, 21.575], [0.456, 7.774, 23.162], [3.143, 0.728, 17.883], [0.672, 9.637, 19.038], [0.46, 0.774, 23.163], [8.372, 9.526, 22.06], [0.232, 7.058, 18.687], [4.344, 7.679, 18.749], [9.484, 0.775, 21.775], [2.41, 5.01, 16.056], [6.954, 7.774, 21.575], [5.898, 0.715, 17.329], [1.755, 9.526, 23.533], [8.288, 9.522, 19.822], [7.005, 6.029, 23.535], [7.813, 8.246, 15.352], [2.994, 9.559, 19.973], [7.448, 1.411, 15.934], [9.002, 10.486, 15.175], [5.509, 3.105, 19.024], [1.885, 0.829, 19.498], [3.897, 4.364, 19.585], [3.12, 6.03, 22.061], [5.706, 0.776, 23.163], [4.563, 9.526, 23.587], [7.002, 2.526, 23.532], [6.839, 5.584, 13.297], [1.854, 8.666, 15.466], [9.814, 6.024, 23.585], [1.704, 4.277, 21.577], [1.186, 4.112, 14.623], [8.37, 2.524, 22.061], [8.371, 6.025, 22.06], [4.561, 2.53, 23.588], [7.334, 3.044, 17.069], [3.053, 2.527, 19.985], [5.65, 6.264, 11.881], [9.481, 4.272, 21.776], [8.12, 2.469, 19.801], [3.121, 2.529, 22.06], [6.954, 0.776, 21.576], [2.284, 6.699, 15.071], [5.706, 4.278, 23.164], [9.44, 2.664, 17.98], [6.951, 4.278, 21.577], [7.922, 6.157, 20.015], [1.704, 0.779, 21.575], [9.482, 7.776, 21.773], [6.278, 7.5, 19.497], [6.286, 6.218, 15.104], [2.81, 6.006, 19.985], [7.158, 0.538, 19.289], [3.458, 4.371, 17.693], [4.232, 7.778, 21.774], [9.814, 9.524, 23.587], [4.372, 9.423, 17.682], [5.248, 8.426, 16.156], [2.142, 7.812, 19.312], [5.774, 9.577, 19.244], [10.353, 5.602, 18.169], [0.2, 5.183, 12.141], [1.566, 9.045, 10.838], [0.909, 10.427, 16.222], [4.486, 10.472, 13.782], [3.489, 3.224, 12.886], [0.721, 1.431, 14.067], [10.39, 0.642, 15.272], [6.541, 10.381, 14.726], [0.019, 6.155, 14.093], [9.771, 8.878, 17.775], [0.453, 2.029, 18.942], [9.138, 4.592, 18.439], [0.018, 7.952, 15.888], [2.32, 0.701, 16.458], [4.625, 2.531, 17.094], [0.469, 1.641, 12.477], [4.116, 0.948, 11.952], [2.477, 8.416, 17.358], [7.109, 7.294, 17.627]]}, "structure_after_r2SCAN": {"cell_angstrom": [10.5, 10.5, 29.0], "elements": "Si Si O O O O Si Si O Si Si Si O O Si O O O O O Si Si Si O Si Si O O Si Si O Si O O O O O Si Si O O O O O O O O O O O Si O Si O O O Si O O O Si O O O O O O O O Si Si O O O O O O O O Hf Hf O Hf Hf O O Hf O O Hf Hf O O O Hf O O O O O O O Hf O O Hf Hf Hf Hf O O Hf Hf O O O Hf Hf O O O O O O Hf O O Hf Hf O O O O Hf O O Hf O O O Hf O Hf O Be O O O Ce O O Be O Ce Ce O O O Be Ce Be O O O", "tags": "01010001011101111101010101100000111011110001101110110101101000011001101012222211222222211221121212121111111222211221222111212212121221111122111111111111111111111111", "positions_angstrom": [[0.085, 1.847, 6.483], [1.092, 8.221, 9.521], [5.733, 1.923, 9.146], [10.361, 7.264, 9.931], [9.48, 2.924, 5.852], [9.494, 8.159, 6.423], [8.336, 3.964, 6.479], [7.144, 9.264, 11.53], [6.788, 7.422, 6.193], [3.101, 2.293, 11.534], [6.894, 1.392, 10.131], [6.46, 7.602, 16.019], [6.843, 3.628, 5.904], [3.29, 7.6, 12.071], [4.778, 7.612, 11.455], [1.575, 1.881, 11.507], [4.027, 4.331, 15.181], [0.706, 7.949, 13.022], [8.656, 5.58, 6.374], [8.065, 9.662, 12.8], [0.212, 9.227, 6.774], [9.452, 4.651, 11.276], [4.4, 2.756, 8.75], [9.439, 1.728, 12.158], [8.275, 7.118, 6.855], [8.753, 7.101, 9.912], [2.188, 2.418, 16.012], [4.267, 8.167, 5.412], [3.259, 9.254, 6.162], [3.869, 7.798, 8.53], [1.657, 8.867, 6.051], [5.261, 3.991, 6.165], [7.793, 2.371, 14.174], [8.455, 5.639, 10.466], [8.428, 0.884, 17.664], [4.216, 2.88, 5.54], [2.429, 9.594, 13.441], [7.868, 9.679, 14.39], [8.111, 2.452, 12.616], [3.63, 3.042, 10.156], [1.594, 2.156, 5.934], [10.28, 0.24, 6.287], [2.362, 7.375, 8.958], [4.761, 7.926, 9.874], [5.662, 8.84, 12.184], [8.092, 7.309, 8.475], [8.349, 1.555, 9.462], [8.316, 4.09, 12.365], [6.878, 2.042, 11.619], [3.715, 9.208, 7.732], [0.877, 2.747, 15.114], [7.949, 8.074, 10.884], [5.203, 6.975, 6.091], [10.016, 2.426, 16.009], [8.313, 3.641, 8.059], [5.451, 5.728, 19.452], [1.98, 8.558, 12.271], [0.012, 2.103, 8.084], [8.512, 6.53, 13.446], [4.516, 6.73, 7.53], [3.172, 1.799, 6.211], [5.078, 5.465, 5.465], [3.427, 1.845, 7.822], [4.904, 2.046, 14.765], [9.94, 3.591, 10.166], [3.462, 0.288, 5.654], [4.916, 3.97, 7.777], [6.756, 10.302, 10.39], [5.85, 3.938, 13.299], [9.313, 2.744, 8.953], [4.503, 3.43, 13.94], [0.502, 9.185, 8.392], [3.319, 10.365, 15.649], [4.093, 4.459, 21.707], [1.616, 2.703, 23.464], [4.425, 6.208, 23.518], [9.675, 2.701, 23.519], [1.616, 6.206, 23.465], [0.7, 5.147, 17.09], [7.146, 4.548, 19.319], [2.982, 9.705, 21.992], [6.865, 9.707, 23.463], [5.57, 7.954, 23.093], [0.319, 4.451, 23.094], [4.093, 0.956, 21.708], [1.565, 7.956, 21.506], [0.318, 7.952, 23.093], [3.071, 0.885, 17.825], [0.571, 9.796, 19.0], [0.321, 0.952, 23.094], [8.233, 9.704, 21.991], [0.14, 7.216, 18.621], [4.242, 7.837, 18.673], [9.345, 0.953, 21.706], [2.32, 5.139, 16.011], [6.815, 7.952, 21.506], [5.804, 0.861, 17.232], [1.616, 9.704, 23.464], [8.173, 9.697, 19.754], [6.867, 6.207, 23.466], [7.726, 8.354, 15.273], [2.896, 9.73, 19.901], [7.388, 1.535, 15.901], [8.944, 10.596, 15.161], [5.407, 3.248, 18.952], [1.803, 1.004, 19.438], [3.794, 4.54, 19.518], [2.982, 6.208, 21.992], [5.568, 0.954, 23.094], [4.424, 9.704, 23.518], [6.863, 2.704, 23.463], [6.764, 5.631, 13.272], [1.74, 8.801, 15.412], [9.676, 6.202, 23.516], [1.565, 4.455, 21.508], [1.061, 4.251, 14.6], [8.232, 2.702, 21.992], [8.233, 6.203, 21.991], [4.422, 2.708, 23.52], [7.234, 3.194, 16.988], [2.948, 2.695, 19.904], [5.604, 6.32, 11.857], [9.343, 4.45, 21.708], [8.013, 2.646, 19.729], [2.982, 2.707, 21.991], [6.815, 0.954, 21.507], [2.192, 6.837, 15.055], [5.568, 4.456, 23.095], [9.348, 2.846, 17.94], [6.813, 4.456, 21.508], [7.806, 6.34, 19.939], [1.565, 0.957, 21.507], [9.344, 7.954, 21.704], [6.168, 7.671, 19.438], [6.218, 6.305, 15.075], [2.697, 6.166, 19.909], [7.045, 0.71, 19.239], [3.41, 4.517, 17.611], [4.094, 7.956, 21.705], [9.675, 9.702, 23.518], [4.27, 9.568, 17.602], [5.163, 8.568, 16.052], [2.047, 7.974, 19.257], [5.675, 9.742, 19.152], [10.266, 5.759, 18.12], [0.143, 5.263, 12.128], [1.569, 9.096, 10.805], [0.831, 10.566, 16.203], [4.45, 10.541, 13.778], [3.347, 3.282, 12.833], [0.649, 1.555, 14.039], [10.311, 0.782, 15.264], [6.508, 10.518, 14.658], [-0.092, 6.282, 14.046], [9.678, 9.032, 17.746], [0.356, 2.17, 18.868], [9.032, 4.773, 18.376], [-0.092, 8.089, 15.838], [2.242, 0.845, 16.415], [4.54, 2.667, 17.038], [0.415, 1.691, 12.446], [4.061, 1.005, 11.949], [2.368, 8.573, 17.298], [7.009, 7.46, 17.56]]}, "run_times": ["melt and quench of 2 cells with the learned potential PET-MAD, 64 runs (164 atoms): 2,115 to 5,025 s each on 4 vCPUs (AMD EPYC, Intel Xeon).", "r²SCAN relaxation, 128 runs (164 atoms): 393 to 2,494 s each on 16 vCPUs (AMD EPYC, Intel Xeon).", "HSE06 single point, 4 runs (164 atoms): 397 to 763 s each on 16 vCPUs (AMD EPYC)."]}